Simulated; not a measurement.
{"formula": "ZrCrP", "space_group": "Pnma", "property": "plasma frequency and Fermi velocity", "method": {"name": "r²SCAN", "program": "The DFT code and BoltzTraP2 26.3.1", "known_error": "In our tests on 28 metals, its plasma frequencies missed the measured ones by 13% in the median and were mostly too high, most of all in the magnets Fe and FeSn, at 1.7 and 2.6 times the measured."}, "notes": ["BoltzTraP2 interpolated the bands from 3402 irreducible k-points. The sums over the Fermi surface are at 300 K, without spin–orbit coupling. The plasma frequency is Drude's, unscreened. All electrons are taken to have one mean free path λ, which isn't calculated. Correlations that make electrons heavier are left out.", "These are the figures of the magnetic order that is given, and can change much with that order.", "The remaining notes are on the crystal's structure and ground state.", "r²SCAN puts the magnetic metals Cr, Fe and Co too low in energy beside many of their compounds, so one that has been made can seem unstable, most of all where that element is among its competing phases.", "r²SCAN can give a metal moments that are too large, or that the real one lacks, and can choose the wrong order.", "r²SCAN's large moments on Cr made several metals' volumes over 5% too large in our tests."], "caution": "Some of these results are doubtful; see the notes after them.", "values": {"plasma_frequency_eV": 1.47, "rms_fermi_velocity_1e5_m_per_s": 2.21, "resistivity_times_mean_free_path_1e-16_ohm_m2": 54.4, "lowest_plasma_frequency_eV": 1.33, "highest_plasma_frequency_eV": 1.61, "resistivity_times_mean_free_path_along_best_axis_1e-16_ohm_m2": 47.1, "resistivity_times_mean_free_path_along_worst_axis_1e-16_ohm_m2": 64.5}, "structure": {"cell": {"a": 6.45, "b": 3.737, "c": 7.659}, "sites": [["Zr", "4c", 0.0275, 0.25, 0.1735], ["Cr", "4c", 0.137, 0.25, 0.5571], ["P", "4c", 0.2674, 0.25, 0.8666]], "relaxed_in": "r²SCAN", "starting_structure": "a calculated one from the Materials Project"}, "ground_state": {"method": "r²SCAN", "program": "dft", "energy_above_hull_meV_per_atom": 21, "magnetic_order": "antiferromagnetic"}, "notes_on_the_results": {"notes": ["The plasma frequency is 1.61 eV along a, 1.46 along b and 1.33 along c, with a root mean square of 1.47.", "The resistivity times λ is 47.1 × 10⁻¹⁶ Ω m² along a, 54.3 along b and 64.5 along c, with a harmonic mean of 54.4.", "In this method it has few carriers, whose number rests on a slight overlap of the bands, so these figures are only rough."]}, "run_times": {"this_property": ["r²SCAN single point with band energies, 14 runs (12 atoms, 480 k-points, spin-polarised): from 53 s (bands at 84 k-points) to 4.7 min (bands at 681 k-points) on 16 vCPUs, summing to 35 min.", "BoltzTraP2, band interpolation and Boltzmann transport, 4 runs (12 atoms, 12 bands): from 4 s (84 irreducible k-points) to 11 s (1,274 irreducible k-points) on 4 vCPUs, summing to 26 s.", "BoltzTraP2, band interpolation and Boltzmann transport (12 atoms, 12 bands, 3,402 irreducible k-points): 42 s on 32 vCPUs (AMD EPYC).", "Together these used 9.6 vCPU-hours."]}}